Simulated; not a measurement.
{"formula": "V4Ir5Al", "space_group": "P4/mmm", "property": "Bader charges", "method": {"name": "r²SCAN, with Bader's analysis of the density", "program": "our DFT code", "known_error": "In our tests on over 100 crystals, our DFT code's and VASP's mean charges of an element differed by 0.01 e in the median, and by about 0.3 e at most, in perchlorates, where our DFT code's match a calculation with all the electrons."}, "notes": ["Sites are numbered by element in the order of the structure's list, and are given only where an element's atoms differ by 0.05 e or more.", "A Bader charge is not an oxidation state: in a salt it's usually smaller, and in an alloy it also counts how the atoms share the space.", "Our own script averages the atoms' charges, and gives any maximum of the density on a bond between two like atoms of a non-metal or metalloid to those atoms.", "Electrons between the atoms, as in an electride, count as an atom's unless the density has a maximum there.", "The values leave out spin–orbit coupling.", "The remaining notes are on the crystal's structure and ground state.", "r²SCAN can give a metal moments that are too large, or that the real one lacks, and can choose the wrong order."], "caution": "The crystal's structure or ground state is in some doubt; see the notes after the results.", "values": {"mean_charges_e": {"V": 1.23, "Ir": -1.43, "Al": 2.24}, "charges_of_unlike_sites_e": {"Ir1": -1.22, "Ir2": -1.21, "Ir3": -1.76}, "mean_basin_volumes_Å3": {"V": 9.1, "Ir": 19.3, "Al": 4.2}}, "structure": {"cell": {"a": 2.787, "c": 17.642}, "sites": [["V", "2g", 0, 0, 0.1015], ["V", "2g", 0, 0, 0.3053], ["Ir", "1c", 0.5, 0.5, 0], ["Ir", "2h", 0.5, 0.5, 0.2023], ["Ir", "2h", 0.5, 0.5, 0.4045], ["Al", "1b", 0, 0, 0.5]], "relaxed_in": "r²SCAN", "starting_structure": "a calculated one from the Alexandria database"}, "ground_state": {"method": "r²SCAN", "program": "our DFT code", "energy_above_hull_meV_per_atom": 36, "magnetic_order": "antiferromagnetic"}, "notes_on_the_results": {"notes": ["The remaining notes are on the crystal's structure and ground state.", "In its magnetic order, a distortion shifts atoms by up to 0.02 Å, which is averaged out in the structure that is given."]}, "run_times": {"this_property": ["Our DFT code, r²SCAN single point with Bader charges (40 atoms, 200 k-points, spin-polarised): 3.3 min on 16 vCPUs (AMD EPYC)."]}}